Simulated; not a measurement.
{"formula": "BaMgTe2", "space_group": "Pnma", "property": "dielectric response", "method": {"name": "r²SCAN perturbation theory for the field, and r²SCAN+rVV10 finite displacements for the vibrations, at 0 K", "program": "dft", "known_error": "In our tests against measurements, in r²SCAN, electronic permittivities of main-group and closed-shell compounds were typically 4% too high (65 crystals), and static ones under 20 were 4% off (85, mostly measured at room temperature)."}, "notes": ["The indices and the reflectance, at normal incidence, hold well below the gap and above the vibrations, and the polarisability is by Clausius and Mossotti's relation. A single permittivity is a mean over directions, and the single index and the reflectance follow from the mean electronic permittivity. The principal indices are listed lowest first, and the birefringence is their spread.", "Tensors have x along a and y in the plane of a and b, and a Born tensor is that of the atom at its site's listed position, with a row for each direction of the field. An element's sites are numbered in the structure's order.", "The listed frequencies are harmonic, at Γ and transverse, with each degenerate set given once. Stability away from Γ wasn't calculated.", "The values leave out spin–orbit coupling.", "The remaining notes are on the crystal's structure and ground state.", "The gap in r²SCAN+rVV10 is typically 20 to 30% too narrow, by our tests.", "With spin–orbit coupling a gap in r²SCAN+rVV10 is usually too narrow, so it needn't be nearer the real one than the gap without."], "structure": {"cell": {"a": 8.009, "b": 4.632, "c": 14.987}, "sites": [["Ba", "4c", 0.1248, 0.25, 0.1408], ["Mg", "4c", 0.4112, 0.25, 0.8927], ["Te", "4c", 0.1259, 0.25, 0.7535], ["Te", "4c", 0.2201, 0.25, 0.4765]], "relaxed_in": "r²SCAN+rVV10", "starting_structure": "a calculated one from the Alexandria database"}, "values": {"static_permittivity": 19.2, "electronic_permittivity": 6.18, "ionic_permittivity": 13.1, "refractive_index": 2.49, "principal_refractive_indices": [2.449, 2.479, 2.528], "birefringence": 0.08, "reflectance_below_the_gap": 0.182, "electronic_polarisability_Å3_per_formula_unit": 21.0, "static_permittivity_tensor": [[24.5, 0, 0], [0, 11.0, 0], [0, 0, 22.2]], "electronic_permittivity_tensor": [[6.39, 0, 0], [0, 6.0, 0], [0, 0, 6.15]], "born_charges_e": [{"site": "Ba", "mean": 2.66, "tensor": [[2.72, 0, -0.17], [0, 2.87, 0], [-0.19, 0, 2.38]]}, {"site": "Mg", "mean": 2.25, "tensor": [[2.37, 0, 0.24], [0, 1.92, 0], [0.34, 0, 2.45]]}, {"site": "Te1", "mean": -2.47, "tensor": [[-2.78, 0, -0.23], [0, -2.13, 0], [-0.18, 0, -2.49]]}, {"site": "Te2", "mean": -2.44, "tensor": [[-2.31, 0, -0.03], [0, -2.66, 0], [0.13, 0, -2.35]]}], "infrared_active_frequencies_cm-1": [44, 49, 57, 58, 60, 73, 73, 95, 106, 106, 107, 118, 129, 136, 211, 275, 277], "permittivity_that_each_adds": [0.07, 1.98, 2.5, 1.5, 0.15, 0.6, 1.01, 0.01, 0.96, 1.06, 1.3, 0.56, 0.01, 0.54, 0.55, 0.11, 0.15], "other_optical_frequencies_cm-1": [33, 36, 47, 49, 53, 62, 68, 69, 75, 75, 77, 77, 77, 82, 84, 87, 97, 98, 108, 109, 118, 128, 134, 210, 213, 215, 273, 282], "highest_polar_longitudinal_frequency_cm-1": 290}, "ground_state": {"method": "r²SCAN+rVV10", "program": "dft", "energy_above_hull_meV_per_atom": 37, "magnetic_order": "none"}, "notes_on_the_results": {"notes": ["Of the 13.1 that the ions add to the mean permittivity, 2.50 comes from the vibration at 57 cm⁻¹ (kinetic energy 49% Mg, 34% Ba and 17% Te), 1.98 from that at 49 cm⁻¹ (73% Te and 25% Ba) and 1.50 from that at 58 cm⁻¹ (67% Ba, 21% Te and 12% Mg). The polar vibrations' mean frequency, weighted by what each adds and taken over inverse squares, is 68 cm⁻¹.", "The lowest optical vibration's kinetic energy is 54% Ba and 43% Te, and the highest one's 91% Mg.", "The structure's symmetry forbids piezoelectricity."]}, "run_times": {"this_property": ["r²SCAN+rVV10 finite-difference Γ-point phonons with their ground state (16 atoms, 30 k-points): 72 s on 16 vCPUs (AMD EPYC).", "r²SCAN DFPT permittivity and Born charges with their ground state (16 atoms, 30 k-points, further k-points of its own for the field's response): 3.6 min on 4 vCPUs (AMD EPYC 9R45).", "Together these used 34 vCPU-minutes."]}}